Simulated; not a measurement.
{"film": "Rh", "face": "Rh(211)", "precursor": "Rh(EtCp)(cod)", "co_reactants": ["NH3"], "abbreviations": {"EtCpH": "1-ethylcyclopentadiene, C7H10", "EtCp": "ethylcyclopentadienyl, C7H9", "cod": "1,5-cyclooctadiene, C8H12"}, "about": "A calculated cycle of thermal atomic layer deposition (ALD), in growth on one face of the film itself, so it says nothing of nucleation on another material. Its values are calculated, and use a measurement only where they say so. The precursor and the process may never have been tried, and volatility wasn't calculated. * marks an adsorbed species, (g) a gas and (s) a solid. Formulas show which atoms are joined, and no multiple bonds.", "caveat": "In rev-vdW-DF2's tests of this slab with Cl, CO and an adatom, a finer k-mesh than the energies' moved an energy of adsorption by up to 0.02 eV (1.3%), a wider cell (where the site was the same) by 0.006 eV (0.4%), and more held layers by 0.03 eV (1.7%), where the percentages are of those energies' mean size. The clean slab has no moment in rev-vdW-DF2, but r²SCAN+rVV10 has a magnetic state that is 2 meV an atom lower, which isn't used.", "series": ["Thermal ALD on Rh(211) with NH3, in which the metal's precursor changes", "Thermal ALD on Rh(211) from Rh(EtCp)(cod), in which the co-reactant changes", "Thermal ALD from Rh(EtCp)(cod) and NH3, in which the film or its face changes"], "conditions": "Rh(EtCp)(cod) at 10 Pa for 2 s, then NH3 at 100 Pa for 10 s, each followed by 5 s in vacuum.", "method": {"slab": "The slab was cut from the crystal at rev-vdW-DF2's lattice (a = 3.811 Å), and is 8.4 Å thick, with its lowest 50% of atoms held. It has (111) terraces three atoms wide, between (100) steps.", "dft": "Plane-wave PAW DFT in our DFT code. Each adsorbed fragment and each step was calculated alone on a slab about 11 to 14 Å wide. Learned potentials proposed poses and paths, and rev-vdW-DF2 gave the structures and the adsorbates' harmonic vibrations. r²SCAN+rVV10, optB88-vdW and RPBE are single points on those. optB88-vdW is close kin to rev-vdW-DF2, so their agreement shows little. RPBE has no dispersion, and can leave a molecule unbound on those structures, which acts as a false barrier to its landing, so its kinetics means little for bulky precursors.", "network": "The steps were listed by rule: the loss of each ligand, the scissions of small fragments, chosen transfers of H and of ligands, and the ways to volatile products. A step outside that list may be faster. A metal complex or silane that any of our cycles doses is taken only in the pose in which it lands, even where a step makes it on the face. Some have a form that is lower by 0.2 to about 2 eV, so such a step can be far too slow. A larger ligand breaks down only by the one or two routes that a rough search with the learned potential PET-MAD found easiest, and takes H in one order. That choice matters: for one Ru precursor, adding other cycles' carbon fragments cut the growth 7 to 600 times, and the precursor's own deposition thousands of times.", "rates": "Harmonic transition-state theory, on the adsorbates' own modes less a saddle's lowest, with those under 50 cm⁻¹ raised to that, and ideal gases with their full entropy. There's no tunnelling, and equivalent paths count once. Diffusion and a molecule's landing in its adsorbed state are assumed to have no barrier. An atom joins or leaves a solid, with no barrier, as a bare adatom. On a flat face a lone one usually lies well above the solid, so the last ligand may leave more easily at a real step or island. A metal atom can also do so with one of the face's O, as at a kink, and in a further run with one halogen. Either can give etching, which may or may not be real. Where DFT's layers of a compound film's own elements, or of Al or Zn, gather into islands, atoms also pass straight between those and the solids, which can speed etching as well as growth, though a step's values are a lone adatom's. Other atoms first have to leave theirs.", "simulation": "Our own mean-field rate equations, with 15 sites a nm² and nothing fitted to measurements, ran from the clean face for up to 100 cycles. Residues can go on building up for thousands, so even a growth that isn't marked as still changing may later fall, or stop. By-products never return, one with a metal, Si or B but no C or H leaves no faster than its vapour pressure in that functional allows (where it isn't also a reactant, and the calculated solids and 100 Pa of O2 can make it up; RPBE's is often many powers of ten above the others', and can give false etching), and the face keeps its structure. In a cycle, residues stay on top and block the face, and a solid that their chemical potentials favour is only noted. The precursor was also run by itself, on the steps that all its cycles on this face share, and once more with its metal's carbides, nitrides, oxides and phosphides free to grow and one atomic layer of the film within reach. Any carbon of its own can also become graphite, with no barrier, in a third such run, and in no other. In those three its own O, and its N except on a nitride, are crowded as its other fragments are. No other solid has a surface of its own, so the model can miss the growth of an oxide that ends a real window. The cycles ended sooner only where they repeated exactly, or were very slow to integrate. Any others are marked as still changing if their deposit varied by over 5% plus 0.005 atoms a nm² in the last 30, unless they swing. A swing's mean can depend on the time steps. Bare foreign adatoms that are under 1e-20 a site name no solid, unless the face also holds islands of them, or bare carbon chains.", "crowding": "A fragment's binding weakens as in DFT's layers of it, or of one with the same two or more atoms other than H, and steeply beyond the densest, which a small cell can make too sharp for a large ligand. Any other, and NH3, is raised by the layer's spreading pressure times its van der Waals footprint, and if it's volatile by at most its binding. Any attraction in DFT's layers is left out, unless single atoms gather into islands. A gas with a calculated vapour pressure counts as volatile above 1e-4 Pa, a sharp switch that can itself start or stop the growth. Only this cycle's own layers lend their curves, so another cycle on this face may crowd the same fragment differently. A molecule that may lie on top of the layer takes almost no room, so one that evaporates slowly can pile up past a layer. A metal complex's saddle is raised as its reactants are, and any other by the mean of its two sides. There are no hydrogen bonds between unlike species, so NH3 and H2O are hindered too much. In 5678 of our rev-vdW-DF2 calculations of a fragment or a saddle in a layer of another, made after this rule was chosen, the mean rise was 0.52 eV, and 0.80 eV by this rule, whose mean error was 0.50 eV (77% of the rises' mean size). 40% of those layers were of O, CO, Cl or F, and 75% on pure metals. A full layer can jam, since a step's products need their whole size in it, which can give a false lack of growth. Growth can be very sensitive to those sizes: making one residue 7% smaller cut one cycle's a hundredfold, and giving fragments that differ only in H their own sizes, in place of one, moved some onsets by over 200 K, in several functionals alike. The model also assumes that H crowds only H, that bare metal atoms crowd only each other, that a co-reactant's own O, N, halogen, Si, B, Al or Zn species crowd only each other (but for O beside a halide or oxide precursor), and that all the rest crowd each other. In DFT's layers those groups do crowd each other. The assumption stands in for a real layer's defects and for reactions on top of it, so the groups' amounts can add up to more than a real face holds. One further run has a single group. Where a layer was calculated in two cells, and its lone fragment binds more strongly in the wider one than in the narrower, that gain is left out, as is any smaller repulsion."}, "checks_against_measurements": ["This model missed our pass mark against published processes (70% of each outcome right, and temperatures within 50 K, better than guessing their median and 75% in order). So did an earlier version, whose cases guided its changes. It ran at its own doses, on flat faces, and is fitted to no case, but wasn't built blind to any. Growth counted, self-limited or not, at any temperature that the paper tried, unless one foreign solid stayed favoured. The figures are rev-vdW-DF2's. Its new cases are too few for a pass. Of 6 processes that grew the metal, it grew it in 3, but all of those are just old cases with one more dose. In 6 that grew an oxide or a nitride, it grew no metal, but nothing else either. For 7 precursors, its temperatures of decomposition were a mean 219 K from the published ones (42% of the absolute temperature; +162 K with its sign), or 120 K (23%; +40 K) if their carbon can become graphite, against 85 K for guessing their median. Many of the published ones are only upper bounds, and one is disputed. On the old cases, which are no test of the changes, it grew the metal in 19 of the 24 that did (RPBE in 4, and rev-vdW-DF2 in 2 if every adsorbate crowds every other), and wrongly in 3 of the 11 that didn't. It was off by 78 K (16%; +58 K) in 18 lowest reported temperatures of growth, against 47 K for guessing, and by 267 K (50%; +255 K) in 8 of decomposition, or 126 K (24%; +37 K) with graphite, against 86 K. Temperatures outside 50 to 650 °C count as those ends, and without graphite 9 of the 15 precursors didn't decompose below 650 °C. Most of the processes that grew the metal burn the ligands of Ru, Rh or Ir, and none confirms the model's growth from a chloride, or of a silicide or an aluminide.", "Against the tabulated enthalpies of 26 whole reactions of 12 precursors (halides, carbonyls and RuO₄), for each molecule of precursor, the mean absolute error was 1.57 eV (47% of the mean size) in rev-vdW-DF2, 1.59 (47%) in r²SCAN+rVV10, 1.94 (57%) in optB88-vdW and 1.76 (52%) in RPBE. Every one was too far uphill in every method, so the methods' spread doesn't show this error. VASP repeated three of them in all but RPBE, and was a further 0.05 to 0.36 eV uphill (2% to 13% of the error). In rev-vdW-DF2, 93 differences between them of over 0.3 eV (5.1 on average) were 15% off, and 95% had the right sign. So rev-vdW-DF2 missed our pass mark (0.5 eV and 15%). For 3 that burn two precursors' ligands, the mean absolute error was 5.53 eV (8.9% of the mean size) in rev-vdW-DF2, 4.46 (7.1%) in r²SCAN+rVV10, 5.67 (9.1%) in optB88-vdW and 4.88 (7.8%) in RPBE. So rev-vdW-DF2 missed our pass mark (the same).", "Against 15 barriers of small molecules on Ru, Rh, Ir and NiAl, derived from measurements (three are those of functionals that match molecular beams, one of them RPBE), the mean absolute error was 0.41 eV (46% of the mean size) in rev-vdW-DF2, 0.50 (55%) in r²SCAN+rVV10, 0.35 (39%) in optB88-vdW and 0.16 (18%) in RPBE. On average rev-vdW-DF2 put the 7 from the gas 0.56 eV (77%) too low, the 5 splittings on the surface 0.29 eV (31%) too low and the 3 recombinations 0.28 eV (22%) too high. In rev-vdW-DF2, 29 differences between them of over 0.2 eV (0.87 on average) were 58% off, and 86% had the right sign. So rev-vdW-DF2 missed our pass mark (0.2 eV and 25%, with differences under 50% off and 85% right in sign). RPBE met it. Trends between faces are barely tested. No measured case had a halogen, a precursor or a large ligand, or was on Mo or a silicide.", "Against 9 binding energies of H, O and small molecules on Ru, Rh and Ir, derived from measurements, the mean absolute error was 0.33 eV (29% of the mean size) in rev-vdW-DF2, 0.49 (43%) in r²SCAN+rVV10, 0.33 (29%) in optB88-vdW and 0.29 (25%) in RPBE. In rev-vdW-DF2, all of them were too strong. RPBE's error is mostly that of NH₃ and two alkanes, which it binds too weakly or not at all. In rev-vdW-DF2, 7 differences between them of over 0.2 eV (0.61 on average) were 25% off, and 100% had the right sign. So rev-vdW-DF2 missed our pass mark (0.2 eV and 25%, with differences under 50% off and 85% right in sign). Trends between faces are barely tested. No measured case had a halogen, a precursor or a large ligand, or was on Mo or a compound."], "this_network": {"fragments": 101, "steps": {"with a saddle": 133}, "layers": 13}, "how_steps_are_given": "Each functional's list is the reaction energy and the barrier (electronic, in eV), and log10 of the rate constant per second at 200, 300 and 400 °C. All are for the bare face, and count from reactants that lie apart, so crowding changes them. A rate is the constant times each reactant's coverage, and a landing's is for one site at its dose's pressure. The bonds and the prefactor are rev-vdW-DF2's, and the prefactor goes with the electronic barrier at 300 °C. The lists of fastest steps rank only scissions, chosen transfers and desorption, and not additions or most other reverse steps, which may be faster.", "cycle": {"simulation": "rev-vdW-DF2's at 400 °C", "outcome": "self-limited growth", "its last cycle's balance for each Rh atom, to two figures, without traces but with side reactions, which an endless supply of gas can make huge": "Rh(EtCp)(cod)(g) + 200000 NH3(g) → Rh(s) + 15 HCN(g) + 300000 H2(g) + 100000 N2(g)", "route": "One closed route along that cycle's net flows, for one unit of Rh. Others run beside it, so its net reaction needn't be the balance.", "net": {"reaction": "Rh(EtCp)(cod)(g) + 15 NH3(g) → Rh(s) + 15 HCN(g) + 51/2 H2(g)", "electronic energy, and free energy at 200, 300 and 400 °C with each gas at 1 bar, in eV": {"rev-vdW-DF2": [33.16, 11.31, 7.99, 4.6], "r²SCAN+rVV10": [36.93, 15.08, 11.76, 8.37], "optB88-vdW": [31.47, 9.62, 6.3, 2.92], "RPBE": [30.66, 8.81, 5.49, 2.1]}, "agreement": "The functionals agree on the sign at 300 °C, where they differ by up to 6.27 eV, or 80% of its mean size.", "by_other_methods": {"about": "Enthalpy at 298 K, partly from measurement. The gases and the solid's free atoms are in each method, in Gaussians, with rev-vdW-DF2's vibrations. The atoms condense by their elements' measured enthalpies of sublimation (CRC Handbook, 2000), and a compound forms from its elements in rev-vdW-DF2. It has no spin–orbit coupling, whose lowering of a heavy atom would put deposition further downhill. No rate or simulation uses it. Against the tabulated enthalpies of 12 reductions of gaseous halides and oxides by H₂, the mean absolute error was 0.46 eV (20% of the mean size) in ωB97M-V, 0.55 (23%) in ωB97M(2) and 0.35 (15%) in CCSD(T). So ωB97M-V missed our pass mark (0.5 eV and 15%). On the 26 reactions by which the slabs' methods were checked, the mean absolute error was 0.72 eV (21% of the mean size) in ωB97M-V, 0.85 (25%) in ωB97M(2) and 0.32 (9.4%) in CCSD(T). On the 3 that burn ligands, the mean absolute error was 1.68 eV (2.7% of the mean size) in ωB97M-V, 1.68 (2.7%) in ωB97M(2) and 0.32 (2.1%) in CCSD(T) (on the 1 that gave a value). No scored case had Rh or Ir.", "enthalpy_at_25_°C_eV": {"CCSD(T)": 26.12, "ωB97M-V": 27.8, "ωB97M(2)": 27.19}}}, "doses": [{"dose": "Rh(EtCp)(cod)", "sum": "Rh(EtCp)(cod)(g) → Rh(s) + 3 CCHCHCC* + 15/2 H2(g)", "steps": [{"step": "Rh(EtCp)(cod)(g) → Rh(EtCp)(cod)*", "rev-vdW-DF2": [-3.24, 0.0, 3.7, 3.6, 3.6], "r²SCAN+rVV10": [-3.89, 0.0, 3.7, 3.6, 3.6], "optB88-vdW": [-3.16, 0.0, 3.7, 3.6, 3.6], "RPBE": [0.31, 0.31, -4.7, -4.2, -3.9]}, {"step": "Rh(EtCp)(cod)* → Rh(cyclo[CH2CH2CHCHCH2CHCHCH])(EtCp)* + H*", "rev-vdW-DF2": [-1.03, 0.49, 9.1, 9.8, 10.3], "r²SCAN+rVV10": [-1.14, 0.53, 8.7, 9.5, 10.1], "optB88-vdW": [-1.02, 0.55, 8.5, 9.3, 9.9], "RPBE": [-0.86, 0.51, 8.9, 9.7, 10.2], "bonds_at_the_saddle": "C–H 1.53 Å", "log10_prefactor": 14.1}, {"step": "Rh(cyclo[CH2CH2CHCHCH2CHCHCH])(EtCp)* → Rh(EtCp)* + cyclo[CH2CH2CHCHCH2CHCHCH]*", "rev-vdW-DF2": [-0.98, 0.83, 4.5, 6.0, 7.1], "r²SCAN+rVV10": [-1.05, 0.85, 4.3, 5.9, 7.0], "optB88-vdW": [-1.0, 0.76, 5.2, 6.7, 7.7], "RPBE": [-1.53, 0.68, 6.0, 7.3, 8.2], "bonds_at_the_saddle": "Rh–C 3.12 Å", "log10_prefactor": 13.3}, {"step": "cyclo[CH2CH2CHCHCH2CHCHCH]* → cyclo[CCH2CH2CHCHCH2CHCH]* + H*", "rev-vdW-DF2": [-0.28, 0.34, 10.6, 11.0, 11.3], "r²SCAN+rVV10": [-0.32, 0.34, 10.6, 11.0, 11.3], "optB88-vdW": [-0.14, 0.5, 8.9, 9.6, 10.1], "RPBE": [-0.19, 0.47, 9.3, 9.9, 10.3], "bonds_at_the_saddle": "C–H 1.56 Å", "log10_prefactor": 14.0}, {"step": "cyclo[CCH2CH2CHCHCH2CHCH]* → cyclo[CCCH2CH2CHCHCH2CH]* + H*", "rev-vdW-DF2": [-0.18, 0.6, 8.4, 9.3, 9.9], "r²SCAN+rVV10": [-0.33, 0.52, 9.2, 10.0, 10.5], "optB88-vdW": [-0.11, 0.72, 7.1, 8.2, 9.0], "RPBE": [0.06, 0.88, 5.5, 6.9, 7.9], "bonds_at_the_saddle": "C–H 1.49 Å", "log10_prefactor": 14.6}, {"step": "cyclo[CCCH2CH2CHCHCH2CH]* → cyclo[CCCH2CH2CCHCH2CH]* + H*", "rev-vdW-DF2": [0.33, 0.77, 6.7, 7.9, 8.7], "r²SCAN+rVV10": [0.29, 0.78, 6.7, 7.8, 8.7], "optB88-vdW": [0.39, 0.84, 6.0, 7.3, 8.2], "RPBE": [0.49, 0.94, 4.9, 6.4, 7.5], "bonds_at_the_saddle": "C–H 1.72 Å", "log10_prefactor": 14.7}, {"step": "Rh(EtCp)* → Rh(cyclo[C(CHCH3)CHCHCHCH])* + H*", "rev-vdW-DF2": [-0.35, 0.57, 8.2, 9.1, 9.7], "r²SCAN+rVV10": [-0.44, 0.57, 8.2, 9.0, 9.6], "optB88-vdW": [-0.27, 0.65, 7.4, 8.3, 9.1], "RPBE": [-0.13, 0.58, 8.1, 8.9, 9.6], "bonds_at_the_saddle": "C–H 1.43 Å", "log10_prefactor": 14.0}, {"step": "cyclo[CCCH2CH2CCHCH2CH]* → cyclo[CCCH2CH2CCCH2CH]* + H*", "rev-vdW-DF2": [-0.66, 0.28, 11.2, 11.5, 11.7], "r²SCAN+rVV10": [-0.75, 0.28, 11.2, 11.5, 11.7], "optB88-vdW": [-0.57, 0.39, 10.0, 10.5, 10.9], "RPBE": [-0.41, 0.56, 8.2, 9.1, 9.6], "bonds_at_the_saddle": "C–H 1.57 Å", "log10_prefactor": 14.0}, {"step": "Rh(cyclo[C(CHCH3)CHCHCHCH])* → Rh* + cyclo[C(CHCH3)CHCHCHCH]*", "rev-vdW-DF2": [0.1, 0.47, 8.1, 9.0, 9.6], "r²SCAN+rVV10": [0.11, 0.48, 8.1, 8.9, 9.5], "optB88-vdW": [0.07, 0.46, 8.3, 9.1, 9.7], "RPBE": [0.23, 0.53, 7.5, 8.5, 9.1], "bonds_at_the_saddle": "Rh–C 2.89 Å", "log10_prefactor": 13.2}, {"step": "cyclo[CCCH2CH2CCCH2CH]* → cyclo[CCCH2CHCCCHCH2]* + H*", "rev-vdW-DF2": [-0.08, 0.67, 7.1, 8.2, 8.9], "r²SCAN+rVV10": [-0.11, 0.69, 7.0, 8.0, 8.8], "optB88-vdW": [-0.02, 0.76, 6.1, 7.3, 8.2], "RPBE": [0.06, 0.82, 5.5, 6.8, 7.8], "bonds_at_the_saddle": "C–H 1.58 Å", "log10_prefactor": 14.1}, {"step": "cyclo[CCCH2CHCCCHCH2]* → CCHCH2CCCH2CHC*", "rev-vdW-DF2": [-0.37, 0.92, 4.0, 5.6, 6.8], "r²SCAN+rVV10": [-0.47, 0.91, 4.1, 5.7, 6.9], "optB88-vdW": [-0.29, 0.95, 3.6, 5.4, 6.6], "RPBE": [-0.28, 0.92, 3.9, 5.6, 6.8], "bonds_at_the_saddle": "C–C 1.94 Å", "log10_prefactor": 13.7}, {"step": "cyclo[C(CHCH3)CHCHCHCH]* → cyclo[C(CHCH2)CHCHCHCH]* + H*", "rev-vdW-DF2": [-0.35, 0.35, 9.9, 10.3, 10.7], "r²SCAN+rVV10": [-0.42, 0.31, 10.3, 10.7, 11.0], "optB88-vdW": [-0.28, 0.47, 8.6, 9.3, 9.8], "RPBE": [-0.34, 0.44, 9.0, 9.6, 10.0], "bonds_at_the_saddle": "C–H 1.37 Å", "log10_prefactor": 13.4}, {"step": "cyclo[C(CHCH2)CHCHCHCH]* → cyclo[C(CHCH)CHCHCHCH]* + H*", "rev-vdW-DF2": [0.24, 0.75, 6.3, 7.5, 8.3], "r²SCAN+rVV10": [0.16, 0.74, 6.3, 7.5, 8.3], "optB88-vdW": [0.36, 0.85, 5.2, 6.5, 7.5], "RPBE": [0.54, 0.96, 4.0, 5.5, 6.6], "bonds_at_the_saddle": "C–H 1.64 Å", "log10_prefactor": 14.0}, {"step": "CCHCH2CCCH2CHC* → CCHCH2CCCHCHC* + H*", "rev-vdW-DF2": [-0.51, 0.56, 8.4, 9.3, 9.9], "r²SCAN+rVV10": [-0.62, 0.53, 8.8, 9.6, 10.1], "optB88-vdW": [-0.47, 0.63, 7.6, 8.6, 9.3], "RPBE": [-0.52, 0.56, 8.4, 9.3, 9.9], "bonds_at_the_saddle": "C–H 1.52 Å", "log10_prefactor": 14.2}, {"step": "cyclo[C(CHCH)CHCHCHCH]* → cyclo[C(CHCH)CCHCHCH]* + H*", "rev-vdW-DF2": [-0.11, 0.56, 9.0, 9.8, 10.3], "r²SCAN+rVV10": [-0.25, 0.49, 9.7, 10.4, 10.8], "optB88-vdW": [0.03, 0.7, 7.4, 8.5, 9.2], "RPBE": [0.29, 0.95, 4.8, 6.3, 7.4], "bonds_at_the_saddle": "C–H 1.58 Å", "log10_prefactor": 14.7}, {"step": "CCHCH2CCCHCHC* → CCH2CHC* + CCHCHC*", "rev-vdW-DF2": [-0.07, 1.6, -3.7, -0.7, 1.4], "r²SCAN+rVV10": [-0.24, 1.55, -3.2, -0.3, 1.7], "optB88-vdW": [0.0, 1.69, -4.6, -1.5, 0.7], "RPBE": [-0.09, 1.65, -4.2, -1.1, 1.0], "bonds_at_the_saddle": "C–C 1.97 Å", "log10_prefactor": 13.4}, {"step": "cyclo[C(CHCH)CCHCHCH]* → cyclo[C(CHC)CCHCHCH]* + H*", "rev-vdW-DF2": [-0.07, 0.6, 7.8, 8.8, 9.5], "r²SCAN+rVV10": [-0.16, 0.6, 7.9, 8.8, 9.5], "optB88-vdW": [-0.02, 0.67, 7.1, 8.2, 8.9], "RPBE": [-0.14, 0.54, 8.5, 9.3, 9.9], "bonds_at_the_saddle": "C–H 1.60 Å", "log10_prefactor": 14.0}, {"step": "cyclo[C(CHC)CCHCHCH]* → cyclo[C(CHC)CCCHCH]* + H*", "rev-vdW-DF2": [0.11, 0.68, 7.3, 8.3, 9.1], "r²SCAN+rVV10": [0.11, 0.73, 6.8, 7.9, 8.7], "optB88-vdW": [0.16, 0.75, 6.5, 7.7, 8.5], "RPBE": [0.15, 0.73, 6.7, 7.9, 8.7], "bonds_at_the_saddle": "C–H 1.57 Å", "log10_prefactor": 14.3}, {"step": "cyclo[C(CHC)CCCHCH]* → CCHCHC(C)CHC*", "rev-vdW-DF2": [-0.38, 0.5, 8.5, 9.3, 9.9], "r²SCAN+rVV10": [-0.46, 0.55, 8.0, 8.9, 9.5], "optB88-vdW": [-0.39, 0.56, 7.9, 8.8, 9.5], "RPBE": [-0.37, 0.55, 8.0, 8.9, 9.5], "bonds_at_the_saddle": "C–C 1.86 Å", "log10_prefactor": 13.7}, {"step": "CCHCHC(C)CHC* → CCHCHCC* + CHC*", "rev-vdW-DF2": [-0.45, 1.13, 2.1, 4.1, 5.5], "r²SCAN+rVV10": [-0.55, 1.18, 1.5, 3.6, 5.1], "optB88-vdW": [-0.35, 1.21, 1.1, 3.3, 4.8], "RPBE": [-0.42, 1.2, 1.3, 3.4, 4.9], "bonds_at_the_saddle": "C–C 2.04 Å", "log10_prefactor": 14.0}, {"step": "CCH2CHC* → CCHCHC* + H*", "rev-vdW-DF2": [-0.33, 0.63, 8.0, 8.9, 9.6], "r²SCAN+rVV10": [-0.41, 0.62, 8.1, 9.0, 9.6], "optB88-vdW": [-0.25, 0.74, 6.9, 8.0, 8.7], "RPBE": [-0.19, 0.75, 6.7, 7.8, 8.6], "bonds_at_the_saddle": "C–H 1.41 Å", "log10_prefactor": 14.4}, {"step": "CHC* → C2* + H*", "rev-vdW-DF2": [0.39, 1.05, 3.4, 5.1, 6.4], "r²SCAN+rVV10": [0.32, 1.05, 3.4, 5.2, 6.4], "optB88-vdW": [0.44, 1.11, 2.7, 4.6, 5.9], "RPBE": [0.48, 1.13, 2.5, 4.5, 5.8], "bonds_at_the_saddle": "C–H 1.56 Å", "log10_prefactor": 14.4}, {"step": "C2* → 2 C*", "rev-vdW-DF2": [-0.57, 1.45, -1.9, 0.8, 2.6], "r²SCAN+rVV10": [-0.72, 1.53, -2.7, 0.1, 2.0], "optB88-vdW": [-0.42, 1.48, -2.2, 0.5, 2.3], "RPBE": [-0.5, 1.4, -1.4, 1.2, 2.9], "bonds_at_the_saddle": "C–C 1.93 Å", "log10_prefactor": 13.5}, {"step": "CCHCHC* + C* → CCHCHCC*", "times": "2", "rev-vdW-DF2": [0.3, 1.61, -3.7, -0.7, 1.4], "r²SCAN+rVV10": [0.46, 1.79, -5.6, -2.3, 0.0], "optB88-vdW": [0.18, 1.58, -3.4, -0.5, 1.6], "RPBE": [0.21, 1.61, -3.7, -0.7, 1.4], "bonds_at_the_saddle": "C–C 2.03 Å", "log10_prefactor": 13.4}, {"step": "2 H* → H2*, with no saddle by assumption", "times": "15/2", "note": "Many starts of H2* fell apart as they relaxed on the learned potential PET-MAD, so the simulation lets it split and rejoin with no saddle, beside any path that has one. DFT didn't test that.", "reaction_energy_eV": {"rev-vdW-DF2": 0.54, "r²SCAN+rVV10": 0.6, "optB88-vdW": 0.52, "RPBE": 0.48}}, {"step": "H2* → H2(g)", "times": "15/2", "rev-vdW-DF2": [0.59, 0.59, 8.3, 9.3, 10.0], "r²SCAN+rVV10": [0.75, 0.75, 6.5, 7.8, 8.7], "optB88-vdW": [0.52, 0.52, 9.0, 9.8, 10.4], "RPBE": [0.38, 0.38, 10.5, 11.1, 11.5], "log10_prefactor": 14.4}, {"step": "Rh* → Rh(s)", "reaction_energy_eV": {"rev-vdW-DF2": -0.4, "r²SCAN+rVV10": -0.39, "optB88-vdW": -0.38, "RPBE": -0.34}}]}, {"dose": "NH3", "sum": "3 CCHCHCC* + 15 NH3(g) → 15 HCN(g) + 18 H2(g)", "steps": [{"step": "CCHCHCC* → CCHCHC* + C*", "times": "3", "rev-vdW-DF2": [-0.3, 1.31, -0.2, 2.2, 3.9], "r²SCAN+rVV10": [-0.46, 1.33, -0.4, 2.0, 3.7], "optB88-vdW": [-0.18, 1.4, -1.1, 1.4, 3.2], "RPBE": [-0.21, 1.4, -1.1, 1.4, 3.2], "bonds_at_the_saddle": "C–C 2.03 Å", "log10_prefactor": 13.7}, {"step": "CCHCHC* → CCHCC* + H*", "times": "3", "rev-vdW-DF2": [0.57, 1.16, 3.1, 5.0, 6.3], "r²SCAN+rVV10": [0.58, 1.22, 2.5, 4.5, 5.9], "optB88-vdW": [0.7, 1.3, 1.6, 3.7, 5.2], "RPBE": [0.71, 1.31, 1.5, 3.6, 5.2], "bonds_at_the_saddle": "C–H 1.64 Å", "log10_prefactor": 15.2}, {"step": "CCHCC* → CCHC* + C*", "times": "3", "rev-vdW-DF2": [-0.58, 0.91, 3.8, 5.4, 6.6], "r²SCAN+rVV10": [-0.74, 0.92, 3.6, 5.3, 6.5], "optB88-vdW": [-0.57, 0.94, 3.4, 5.2, 6.4], "RPBE": [-0.64, 0.88, 4.0, 5.7, 6.8], "bonds_at_the_saddle": "C–C 1.96 Å", "log10_prefactor": 13.4}, {"step": "CCHC* → CHC* + C*", "times": "3", "rev-vdW-DF2": [-0.89, 1.06, 2.3, 4.2, 5.6], "r²SCAN+rVV10": [-1.07, 1.0, 3.0, 4.8, 6.0], "optB88-vdW": [-0.8, 1.21, 0.8, 2.9, 4.5], "RPBE": [-0.83, 1.16, 1.3, 3.4, 4.9], "bonds_at_the_saddle": "C–C 1.80 Å", "log10_prefactor": 13.6}, {"step": "NH3(g) → NH3*", "times": "15", "rev-vdW-DF2": [-1.21, 0.0, 5.3, 5.2, 5.2], "r²SCAN+rVV10": [-1.32, 0.0, 5.3, 5.2, 5.2], "optB88-vdW": [-1.2, 0.0, 5.3, 5.2, 5.2], "RPBE": [-0.71, 0.0, 5.3, 5.2, 5.2]}, {"step": "CHC* → CH* + C*", "times": "3", "rev-vdW-DF2": [-0.02, 1.45, -1.7, 0.9, 2.8], "r²SCAN+rVV10": [-0.16, 1.52, -2.4, 0.3, 2.3], "optB88-vdW": [0.11, 1.52, -2.4, 0.3, 2.3], "RPBE": [0.09, 1.49, -2.1, 0.6, 2.5], "bonds_at_the_saddle": "C–C 1.91 Å", "log10_prefactor": 13.7}, {"step": "NH3* → NH2* + H*", "times": "15", "rev-vdW-DF2": [-0.35, 0.86, 4.2, 5.6, 6.5], "r²SCAN+rVV10": [-0.43, 0.86, 4.3, 5.6, 6.5], "optB88-vdW": [-0.32, 0.91, 3.7, 5.1, 6.1], "RPBE": [-0.24, 0.97, 3.1, 4.6, 5.7], "bonds_at_the_saddle": "N–H 1.43 Å", "log10_prefactor": 13.1}, {"step": "NH2* → NH* + H*", "times": "15", "rev-vdW-DF2": [0.19, 1.26, 2.0, 4.0, 5.4], "r²SCAN+rVV10": [0.14, 1.29, 1.7, 3.7, 5.2], "optB88-vdW": [0.25, 1.35, 1.1, 3.2, 4.7], "RPBE": [0.34, 1.44, 0.1, 2.4, 4.0], "bonds_at_the_saddle": "N–H 1.55 Å", "log10_prefactor": 15.1}, {"step": "CH* → C* + H*", "times": "3", "rev-vdW-DF2": [-0.16, 0.72, 6.8, 7.9, 8.7], "r²SCAN+rVV10": [-0.24, 0.72, 6.8, 7.9, 8.7], "optB88-vdW": [-0.09, 0.81, 5.8, 7.1, 8.0], "RPBE": [-0.11, 0.77, 6.2, 7.5, 8.3], "bonds_at_the_saddle": "C–H 1.37 Å", "log10_prefactor": 14.2}, {"step": "NH* → H* + N*", "times": "15", "rev-vdW-DF2": [-0.13, 1.06, 3.4, 5.1, 6.4], "r²SCAN+rVV10": [-0.22, 1.08, 3.2, 5.0, 6.2], "optB88-vdW": [-0.1, 1.11, 2.9, 4.7, 6.0], "RPBE": [-0.1, 1.09, 3.1, 4.9, 6.2], "bonds_at_the_saddle": "N–H 1.46 Å", "log10_prefactor": 14.5}, {"step": "C* + N* → CN*", "times": "15", "rev-vdW-DF2": [0.06, 1.67, -4.6, -1.5, 0.7], "r²SCAN+rVV10": [0.15, 1.82, -6.3, -2.9, -0.5], "optB88-vdW": [-0.04, 1.57, -3.6, -0.7, 1.4], "RPBE": [0.02, 1.58, -3.7, -0.8, 1.3], "bonds_at_the_saddle": "C–N 2.11 Å", "log10_prefactor": 13.1}, {"step": "CN* + H* → HCN*", "times": "15", "rev-vdW-DF2": [0.35, 0.72, 5.3, 6.7, 7.6], "r²SCAN+rVV10": [0.43, 0.78, 4.8, 6.2, 7.3], "optB88-vdW": [0.33, 0.75, 5.1, 6.5, 7.5], "RPBE": [0.38, 0.72, 5.3, 6.7, 7.6], "bonds_at_the_saddle": "C–H 1.49 Å", "log10_prefactor": 13.1}, {"step": "HCN* → HCN(g)", "times": "15", "rev-vdW-DF2": [2.24, 2.24, -6.2, -2.2, 0.7], "r²SCAN+rVV10": [2.55, 2.55, -9.5, -4.9, -1.6], "optB88-vdW": [2.06, 2.06, -4.3, -0.6, 2.0], "RPBE": [1.31, 1.31, 3.6, 6.0, 7.6], "log10_prefactor": 17.5}, {"step": "2 H* → H2*", "times": "18", "rev-vdW-DF2": [0.54, 0.55, 7.6, 8.7, 9.6], "r²SCAN+rVV10": [0.6, 0.6, 6.9, 8.2, 9.1], "optB88-vdW": [0.52, 0.55, 7.7, 8.9, 9.6], "RPBE": [0.48, 0.5, 8.2, 9.3, 10.0], "bonds_at_the_saddle": "H–H 1.06 Å", "log10_prefactor": 13.5}, {"step": "H2* → H2(g)", "times": "18", "values": "as above"}]}]}, "competing_reactions": {"fastest_steps_of_each_reactant_and_ligand": {"Rh(EtCp)(cod)*": [{"step": "Rh(EtCp)(cod)* → Rh(cyclo[CH2CH2CHCHCH2CHCHCH])(EtCp)* + H*", "values": "as above"}, {"step": "Rh(EtCp)(cod)* → Rh(cyclo[CCH2CH2CHCHCH2CH2CH])(EtCp)* + H*", "rev-vdW-DF2": [-1.4, 0.47, 8.9, 9.6, 10.1], "r²SCAN+rVV10": [-1.54, 0.46, 9.1, 9.8, 10.3], "optB88-vdW": [-1.29, 0.55, 8.1, 8.9, 9.5], "RPBE": [-1.49, 0.61, 7.5, 8.4, 9.1], "bonds_at_the_saddle": "C–H 1.57 Å", "log10_prefactor": 13.8}, {"step": "Rh(EtCp)(cod)* → Rh(cod)* + (EtCp)*", "rev-vdW-DF2": [-1.69, 0.45, 8.8, 9.6, 10.1], "r²SCAN+rVV10": [-1.73, 0.51, 8.2, 9.1, 9.7], "optB88-vdW": [-1.74, 0.47, 8.6, 9.4, 10.0], "RPBE": [-2.4, 0.39, 9.4, 10.1, 10.6], "bonds_at_the_saddle": "Rh–C 2.27 Å", "log10_prefactor": 13.5}, {"step": "Rh(EtCp)(cod)* → Rh(EtCp)(cod)(g)", "rev-vdW-DF2": [3.24, 3.24, -16.5, -10.3, -6.0], "r²SCAN+rVV10": [3.89, 3.89, -23.3, -16.0, -10.8], "optB88-vdW": [3.16, 3.16, -15.6, -9.6, -5.4], "RPBE": [-0.31, 0.0, 13.0, 13.1, 13.1], "log10_prefactor": 18.2}], "NH3*": [{"step": "NH3* + NH* → 2 NH2*", "rev-vdW-DF2": [-0.54, 0.74, 5.1, 6.3, 7.0], "r²SCAN+rVV10": [-0.57, 0.77, 4.8, 6.0, 6.8], "optB88-vdW": [-0.56, 0.71, 5.4, 6.5, 7.2], "RPBE": [-0.59, 0.77, 4.7, 5.9, 6.8], "bonds_at_the_saddle": "N–H 1.25 Å, H–N 1.36 Å", "log10_prefactor": 12.7}, {"step": "NH3* → NH2* + H*", "values": "as above"}, {"step": "NH3* → NH3(g)", "rev-vdW-DF2": [1.21, 1.21, 2.9, 4.9, 6.3], "r²SCAN+rVV10": [1.32, 1.32, 1.7, 3.9, 5.5], "optB88-vdW": [1.2, 1.2, 3.0, 5.0, 6.4], "RPBE": [0.71, 0.71, 8.3, 9.3, 10.1], "log10_prefactor": 15.6}], "(EtCp)*": [{"step": "(EtCp)* → cyclo[C(CHCH3)CHCHCHCH]* + H*", "rev-vdW-DF2": [-0.36, 0.36, 10.0, 10.5, 10.8], "r²SCAN+rVV10": [-0.47, 0.31, 10.5, 10.9, 11.2], "optB88-vdW": [-0.31, 0.44, 9.1, 9.8, 10.2], "RPBE": [-0.02, 0.5, 8.5, 9.3, 9.8], "bonds_at_the_saddle": "C–H 1.42 Å", "log10_prefactor": 13.6}], "cod*": [{"step": "cod* → cyclo[CH2CH2CHCHCH2CHCHCH]* + H*", "rev-vdW-DF2": [-0.4, 0.34, 10.2, 10.6, 10.9], "r²SCAN+rVV10": [-0.5, 0.29, 10.7, 11.0, 11.2], "optB88-vdW": [-0.35, 0.43, 9.2, 9.8, 10.2], "RPBE": [-0.14, 0.59, 7.5, 8.4, 9.0], "bonds_at_the_saddle": "C–H 1.37 Å", "log10_prefactor": 13.6}, {"step": "cod* → cyclo[CCH2CH2CHCHCH2CH2CH]* + H*", "rev-vdW-DF2": [-0.22, 0.4, 9.7, 10.2, 10.6], "r²SCAN+rVV10": [-0.31, 0.39, 9.8, 10.3, 10.6], "optB88-vdW": [-0.05, 0.56, 8.0, 8.8, 9.4], "RPBE": [0.02, 0.67, 6.9, 7.8, 8.5], "bonds_at_the_saddle": "C–H 1.57 Å", "log10_prefactor": 13.8}, {"step": "cod* → cod(g)", "rev-vdW-DF2": [2.73, 2.73, -10.5, -5.5, -2.0], "r²SCAN+rVV10": [3.17, 3.17, -15.2, -9.4, -5.3], "optB88-vdW": [2.69, 2.69, -10.1, -5.2, -1.7], "RPBE": [0.95, 0.95, 8.3, 10.1, 11.2], "log10_prefactor": 18.5}]}, "the_precursor_alone": {"about": "One dose and purge of the precursor on the clean face at 400 °C, in rev-vdW-DF2's simulation.", "gases_given_off_less_taken_up_per_nm2": {"H2(g)": 9.7, "Rh(EtCp)(cod)(g)": -1.2, "cod(g)": 0.0068}, "left_on_each_nm2": {"CCHCHCC*": 2.5, "CCHCC*": 0.9, "C*": 0.82, "C2*": 0.48, "CCHC*": 0.14}, "one_of_its_routes": "Rh(EtCp)(cod)(g) → Rh(s) + 3 CCHCHCC* + 15/2 H2(g)", "steps": [{"step": "Rh(EtCp)(cod)(g) → Rh(EtCp)(cod)*", "values": "as above"}, {"step": "Rh(EtCp)(cod)* → Rh(cyclo[CH2CH2CHCHCH2CHCHCH])(EtCp)* + H*", "values": "as above"}, {"step": "Rh(cyclo[CH2CH2CHCHCH2CHCHCH])(EtCp)* → Rh(EtCp)* + cyclo[CH2CH2CHCHCH2CHCHCH]*", "values": "as above"}, {"step": "cyclo[CH2CH2CHCHCH2CHCHCH]* → cyclo[CCH2CH2CHCHCH2CHCH]* + H*", "values": "as above"}, {"step": "cyclo[CCH2CH2CHCHCH2CHCH]* → cyclo[CCCH2CH2CHCHCH2CH]* + H*", "values": "as above"}, {"step": "cyclo[CCCH2CH2CHCHCH2CH]* → cyclo[CCCH2CH2CCHCH2CH]* + H*", "values": "as above"}, {"step": "Rh(EtCp)* → Rh(cyclo[C(CHCH3)CHCHCHCH])* + H*", "values": "as above"}, {"step": "cyclo[CCCH2CH2CCHCH2CH]* → cyclo[CCCH2CH2CCCH2CH]* + H*", "values": "as above"}, {"step": "Rh(cyclo[C(CHCH3)CHCHCHCH])* → Rh* + cyclo[C(CHCH3)CHCHCHCH]*", "values": "as above"}, {"step": "cyclo[CCCH2CH2CCCH2CH]* → cyclo[CCCH2CHCCCHCH2]* + H*", "values": "as above"}, {"step": "cyclo[CCCH2CHCCCHCH2]* → CCHCH2CCCH2CHC*", "values": "as above"}, {"step": "cyclo[C(CHCH3)CHCHCHCH]* → cyclo[C(CHCH2)CHCHCHCH]* + H*", "values": "as above"}, {"step": "cyclo[C(CHCH2)CHCHCHCH]* → cyclo[C(CHCH)CHCHCHCH]* + H*", "values": "as above"}, {"step": "CCHCH2CCCH2CHC* → CCHCH2CCCHCHC* + H*", "values": "as above"}, {"step": "cyclo[C(CHCH)CHCHCHCH]* → cyclo[C(CHCH)CCHCHCH]* + H*", "values": "as above"}, {"step": "CCHCH2CCCHCHC* → CCH2CHC* + CCHCHC*", "values": "as above"}, {"step": "cyclo[C(CHCH)CCHCHCH]* → cyclo[C(CHC)CCHCHCH]* + H*", "values": "as above"}, {"step": "cyclo[C(CHC)CCHCHCH]* → cyclo[C(CHC)CCCHCH]* + H*", "values": "as above"}, {"step": "cyclo[C(CHC)CCCHCH]* → CCHCHC(C)CHC*", "values": "as above"}, {"step": "CCHCHC(C)CHC* → CCHCHCC* + CHC*", "values": "as above"}, {"step": "CCH2CHC* → CCHCHC* + H*", "values": "as above"}, {"step": "CHC* → C2* + H*", "values": "as above"}, {"step": "C2* → 2 C*", "values": "as above"}, {"step": "CCHCHC* + C* → CCHCHCC*", "times": "2", "values": "as above"}, {"step": "2 H* → H2*, with no saddle by assumption", "times": "15/2", "values": "as above"}, {"step": "H2* → H2(g)", "times": "15/2", "values": "as above"}, {"step": "Rh* → Rh(s)", "values": "as above"}]}, "by_thermodynamics": {"about": "Each reactant's most favourable overall reaction by itself or with the film, whatever its rate, among the calculated solids and this network's gases, by rev-vdW-DF2's free energy at 300 °C.", "Rh(EtCp)(cod)": {"reaction": "Rh(EtCp)(cod)(g) → Rh(s) + 39/4 C(s) + 21/4 CH4(g)", "electronic energy, and free energy at 200, 300 and 400 °C with each gas at 1 bar, in eV": {"rev-vdW-DF2": [-5.4, -8.44, -9.0, -9.54], "r²SCAN+rVV10": [-5.55, -8.59, -9.15, -9.69], "optB88-vdW": [-5.59, -8.63, -9.19, -9.73], "RPBE": [-4.87, -7.9, -8.46, -9.0]}, "agreement": "The functionals agree on the sign at 300 °C, where they differ by up to 0.73 eV, or 8% of its mean size."}, "NH3": {"reaction": "NH3(g) → 3/2 H2(g) + 1/2 N2(g)", "electronic energy, and free energy at 200, 300 and 400 °C with each gas at 1 bar, in eV": {"rev-vdW-DF2": [0.84, -0.01, -0.12, -0.24], "r²SCAN+rVV10": [0.99, 0.14, 0.03, -0.09], "optB88-vdW": [0.77, -0.08, -0.19, -0.31], "RPBE": [0.8, -0.05, -0.16, -0.28]}, "agreement": "The functionals disagree on the sign at 300 °C, where they differ by up to 0.22 eV, or 176% of its mean size."}}, "decomposition_in_the_gas": {"method": "Single points in Gaussian bases in our DFT code, on PBE0-D3(BJ) structures, for the single steps that a search with the learned potential OrbMol-v2 found likeliest. Saddles have transition-state theory's rates, and bonds that break without one a ceiling, from rejoining at every collision. The rates are for 10 Pa of the vapour in 100 Pa of N2, and are forward ones alone, so less is lost where the products rejoin. Surfaces, chains and routes of several steps aren't counted, and can be far faster. Against 5 measured rates of silanes' and aluminium alkyls' eliminations at high pressure, the rates were off by a mean factor of 18.1 in ωB97M-V, 19.8 in PBE0-D3(BJ) and 86.0 in r²SCAN-D4. As free-energy barriers, in ωB97M-V, 8 differences between them of over 0.2 eV (0.68 on average) were 29% off, and 100% had the right sign. So ωB97M-V missed our pass mark (tenfold, with differences under 50% off and 85% right in sign). No transition metal's rate was checked, nor the slowing at low pressure. These rates aren't in the simulation.", "Rh(EtCp)(cod)": {"fastest_at_400_°C": "Rh(EtCp)(cod) → Rh(EtCp) + cod", "doubts": ["A cyclic diene can pass its hydrogens to the metal and on to another ligand, or lose them as H2, in several steps, which the total lacks.", "Some of these results are doubtful; see the notes after them."], "log10 of a ceiling on the calculated channels' forward rate per second at 200, 300 and 400 °C": {"ωB97M-V": [-15.5, -9.0, -4.5], "PBE0-D3(BJ)": [-16.2, -10.0, -5.5], "r²SCAN-D4": [-12.9, -7.2, -3.3], "ωB97M(2)": [-18.1, -11.7, -7.0]}, "notes_on_the_results": {"doubts": ["The fastest channel, Rh(EtCp)(cod) → Rh(EtCp) + cod, needs a change of spin, so its real rate may be lower by many powers of ten.", "ωB97M-V's energy of Rh(EtCp)(cod) → Rh(EtCp) + cod is 54 kJ/mol below CCSD(T)'s 402 (both electronic), so the main value is unsure."]}}, "NH3": {"fastest_at_400_°C": "NH3 → NH2 + H", "log10 of a ceiling on the calculated channels' forward rate per second at 200, 300 and 400 °C": {"ωB97M-V": [-38.2, -29.6, -23.6], "PBE0-D3(BJ)": [-36.8, -28.6, -22.7], "r²SCAN-D4": [-36.3, -28.1, -22.3], "ωB97M(2)": [-38.4, -29.8, -23.8], "CCSD(T)": [-37.9, -29.4, -23.5]}}}}, "simulated_growth": {"about": "Simulated every 25 °C. Growth is the metal's atoms a nm² in the last cycle, and counts from 0.15. It's unlimited, as in chemical vapour deposition, if it's over 30 or if a dose of the precursor by itself still deposits over a quarter as much after 200 to 1,900 s of it, on the shared steps, which lack any traps or routes that this cycle's add. That deposit may then still be changing, by tenfold or more. What one reactant deposits otherwise is named at about that share, and etching is a net loss of the metal. Such rates assume an endless supply of gas. Self-limited growth needn't be saturated, since the cycle may clear the residues that stop a reactant by itself. A window is where growth is self-limited, the metal's share of the deposit is within 9 at.% of the film's, the precursor doesn't go on depositing with its residues, and no foreign solid is named. One is named only if it's favoured at the end of every dose (in unlimited growth, of the precursor's), among the elements and the incomplete set of compounds, nearly all binary, that were calculated. The face also has to hold over one atom a nm² of each of its foreign elements, even if only in whole ligands, so a solid may be favoured within a window too. Of several, the one that gains most for each of its atoms is named, though another may be more stable. Where the cycles swing, and no solid passes that test in all of them, one that passes it in over half of them is named. Wherever growth passed those tests as self-limited, up to five cycles were also run with the precursor's dose 100 times as long, and likewise with that of any co-reactant with Al or Zn. The precursor's part of a deposit is its metal, and that co-reactant's is all the rest. Unless that part was then under 4.5 atoms a nm², or under 7.5 times the usual growth, whole runs followed with the dose 10 and 100 times as long, and one that swings gives its mean. A rise from one length to the next is steep if each usual dose's length adds over 0.15 atoms a nm², and over a quarter of the usual growth. Growth doesn't count as self-limited where that part passes 45 atoms a nm² (80 for the precursor on a metal, with a co-reactant of Si or B, or with one of Al or Zn where the precursor alone deposits under 0.15) with or after a steep rise, even if it then levels off. Where the hundredfold dose gave under 45, but over 13.5 and over 22.5 times the usual growth, a dose 1,000 times as long was run too, which counts only if its own rise is steep. All those runs start from the clean face, which a longer dose can poison sooner, so a rise can be missed. The amounts are given up to 400 °C, and not for the further runs. All four functionals put every checked deposition from a halide, a carbonyl or RuO4 too far uphill, by about half of its enthalpy's mean size, so a lack of growth, or etching, may be false even where they agree.", "doubt": "In the model all sites are alike, and each fragment and top has the best place that was found, so on this face every site can act as the step's edge, and the terraces have no paths of their own. As the precursor lands, a ligand already lets go of much of its hold on the metal, so its binding includes that, and its first barriers aren't those of the whole molecule. Whether a search finds such a form is partly chance, and can make similar precursors' binding differ by over 2 eV. The precursor's carbon has no sink in the model's main runs, so any that stays shuts the face, and limits the growth by assumption. A lack of deposition by the precursor alone, or a window's upper end, is therefore no sign that it's stable. In the other limit, if its carbon can also become graphite with no barrier, which may be too easy, the precursor alone first goes on depositing at 275 °C in rev-vdW-DF2. Only bare C atoms and chains become graphite, so any other fragments can jam the face, and delay that by over 100 K. At 350 °C in optB88-vdW the cycles don't settle, but swing, and their mean is given. Such swings need the model's uniform layer, and may not be real. Whether rev-vdW-DF2 has a window rests on which adsorbates are assumed to crowd each other.", "rev-vdW-DF2": {"outcomes": {"50 to 300 °C": "no growth of Rh, with solid C favoured", "325 to 350 °C": "self-limited growth, with solid C favoured", "375 to 650 °C": "self-limited growth"}, "°C": [100, 150, 200, 250, 300, 350, 400], "Rh in a cycle": [0, 0, 0, 0, 0, 1.1, 1.1], "Rh from the precursor alone, with no sink for its carbon": [0, 0, 0, 0, 0, 0, 0], "Rh from the precursor alone, if its residues can form solids, and its carbon graphite, with no barrier": [0, 0, 0, 0, 1.8, 2.1, 7.0], "C left in broken ligands by its first dose": [20, 21, 21, 21, 20, 19, 18], "at_300_°C_where_the_cycles_give_no_growth": {"left_on_each_nm2": {"CCHCHCC*": 3.5, "N*": 1.1, "CCHC*": 0.53, "CCHCC*": 0.058}, "most_limiting_step": "C* + N* → CN*, in the dose and purge of NH3. Its barrier on the bare face is 1.67 eV. Made ten times faster both ways, it raises the growth a few cycles later from 0.0034 to 0.11, the most of 47 tried that pile up no residue. Over the last 20 of 200 more cycles the mean growth is 0.11 with that haste, and 0.0034 without."}}, "r²SCAN+rVV10": {"outcomes": {"50 to 350 °C": "no growth of Rh, with solid C favoured", "375 °C": "self-limited growth, with solid C favoured", "400 to 650 °C": "self-limited growth"}, "°C": [100, 150, 200, 250, 300, 350, 400], "Rh in a cycle": [0, 0, 0, 0, 0, 0.071, 1.1], "Rh from the precursor alone, with no sink for its carbon": [0, 0, 0, 0, 0, 0, 0], "Rh from the precursor alone, if its residues can form solids, and its carbon graphite, with no barrier": [0, 0, 0, 0, 1.5, 1.7, 2.8], "C left in broken ligands by its first dose": [20, 21, 21, 21, 21, 20, 20], "at_350_°C_where_the_cycles_give_no_growth": {"left_on_each_nm2": {"CCHCHCC*": 2.6, "N*": 1.0, "CCHC*": 0.85, "C*": 0.58}, "most_limiting_step": "C* + N* → CN*, in the dose and purge of NH3. Its barrier on the bare face is 1.82 eV. Made ten times faster both ways, it raises the growth a few cycles later from 0.071 to 0.36, the most of 45 tried that pile up no residue. Over the last 20 of 200 more cycles the mean growth is 0.36 with that haste, and 0.071 without."}}, "optB88-vdW": {"outcomes": {"50 to 300 °C": "no growth of Rh, with solid C favoured", "325 °C": "self-limited growth, with solid C favoured", "350 to 650 °C": "self-limited growth"}, "°C": [100, 150, 200, 250, 300, 350, 400], "Rh in a cycle": [0, 0, 0, 0, 0.014, 0.65, 1.1], "Rh from the precursor alone, with no sink for its carbon": [0, 0, 0, 0, 0, 0, 0], "Rh from the precursor alone, if its residues can form solids, and its carbon graphite, with no barrier": [0, 0, 0, 0, 1.7, 2.2, 3.2], "where_the_layer_swings_from_cycle_to_cycle_so_that_the_last_ones'_mean_is_given": "300 and 350 °C", "C left in broken ligands by its first dose": [21, 21, 21, 21, 21, 21, 20], "at_300_°C_where_the_cycles_give_no_growth": {"left_on_each_nm2": {"CCHCHCC*": 2.9, "CCHC*": 1.2, "N*": 1.0, "C2*": 0.071}}}, "RPBE": {"outcomes": {"50 to 650 °C": "no growth of Rh"}, "°C": [100, 150, 200, 250, 300, 350, 400], "Rh in a cycle": [0, 0, 0, 0, 0, 0, 0], "Rh from the precursor alone, with no sink for its carbon": [0, 0, 0, 0, 0, 0, 0], "Rh from the precursor alone, if its residues can form solids, and its carbon graphite, with no barrier": [0, 0, 0, 0, 0, 0, 0], "C left in broken ligands by its first dose": [0, 0, 0, 0, 0, 0, 0], "at_400_°C_where_the_cycles_give_no_growth": {"left_on_each_nm2": {"N*": 0.23, "Rh*": 0.079}, "most_limiting_step": "Rh(EtCp)(cod)* → Rh(cod)* + (EtCp)*, in the dose and purge of Rh(EtCp)(cod). Its barrier on the bare face is 0.39 eV. Made ten times faster both ways, it raises the growth a few cycles later from 1.7e-05 to 0.00011, the most of 52 tried that pile up no residue. Over the last 20 of 200 more cycles the mean growth is 0.00011 with that haste, and 1.7e-05 without."}}, "rev-vdW-DF2, if every adsorbate crowds every other": {"50 to 525 °C": "no growth of Rh, with solid C favoured", "550 °C": "self-limited growth, with solid C favoured", "575 to 650 °C": "self-limited growth"}}, "one_simulated_cycle": {"about": "Cycle 3 of rev-vdW-DF2's simulation at 400 °C, on each nm². Only the largest amounts are given.", "doses": [{"dose": "Rh(EtCp)(cod)", "gases_given_off_less_taken_up": {"H2(g)": 7.9, "Rh(EtCp)(cod)(g)": -1.1, "HCN(g)": 0.11, "N2(g)": 0.07, "cod(g)": 0.015}, "left_after_its_purge": {"CCHCHCC*": 3.5, "C*": 0.35, "CCHCC*": 0.19, "CCHC*": 0.12, "N*": 0.063, "C2*": 0.056}}, {"dose": "NH3", "gases_given_off_less_taken_up": {"H2(g)": 330000, "NH3(g)": -220000, "N2(g)": 110000, "HCN(g)": 16}, "left_after_its_purge": {"C*": 2.6, "N*": 0.2, "CN*": 0.11, "C2*": 0.064}}]}, "simulated_window_up_to_400_°C": {"rev-vdW-DF2": "375 to 400 °C", "r²SCAN+rVV10": "400 °C", "optB88-vdW": "350 to 400 °C", "RPBE": "none", "agreement": "The functionals disagree on whether there is one.", "rev-vdW-DF2, if every adsorbate crowds every other": "none", "what the precursor's own deposition leaves of each window if its carbon can also become graphite with no barrier": {"rev-vdW-DF2": "none", "r²SCAN+rVV10": "none", "optB88-vdW": "none"}, "caveat": "Within rev-vdW-DF2's window, a long dose of the precursor by itself favours solid C. It might go on decomposing on that solid, which the model can't show, so a real window may end far lower.", "solids_within_a_cycle": "At 400 °C rev-vdW-DF2 favours solid C after Rh(EtCp)(cod), by 0.73 eV an atom. The model keeps such atoms on top, for another dose to remove, so a real film may be less pure, or that solid.", "self-limited growth, without the window's other conditions": {"rev-vdW-DF2": "325 to 400 °C", "r²SCAN+rVV10": "375 to 400 °C", "optB88-vdW": "325 to 400 °C", "RPBE": "none"}}}